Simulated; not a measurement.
{"formula": "PbO2", "space_group": "I4_1/amd", "property": "lattice thermal conductivity", "of": {"temperature_K": 300}, "method": {"name": "the phonons' Boltzmann equation with three-phonon, four-phonon and isotope scattering, and wave-like tunnelling between branches, on forces from r²SCAN", "program": "The DFT code, phono3py 4.13 and FourPhonon 1.3, with our own scripts for the force constants", "known_error": "In our test of r²SCAN near 300 K on 44 crystals that are bonded in three dimensions, it lay typically 13% above single crystals' measured values and 50% above polycrystals', and one in ten was off by a factor of 2."}, "notes": ["The conductivity is a mean over directions, for the perfect lattice as it is at 0 K, whether or not that survives to this temperature.", "The force constants were fitted to the forces in 108 randomly displaced supercells, without the long-range forces of Born charges, for which the crystal's gap in r²SCAN is too narrow.", "The strongest bonds set the cubic forces' share, which says little of a loosely held atom.", "The carriers' medians are weighted by the heat that each mode carries, and that of the free path needn't be the product of the other two. These medians follow whichever modes still carry the heat, so more scattering can raise them.", "The carriers' speed along a direction is only its part that way, and the figures that name no direction are of the mean.", "Branches are counted from the lowest at each wavevector.", "The phonons' mesh has 2,250 wavevectors, and a listed mode's share of the heat is that of all its equivalent wavevectors together. The modes nearest Γ also stand for the longer waves that the mesh misses, so their shares, and those of the lowest frequencies, depend on the mesh. The four-phonon rates are sampled at random, so the lifetime and share of a mode that is scattered mostly that way can be far off.", "Tunnelling between branches is in the conductivity, and is left out of the shares of the heat and of the medians.", "Wavevectors q are in the reciprocal axes of the conventional cell.", "The vibrations are calculated without spin–orbit coupling, which can shift them with such heavy atoms."], "caution": "Some of these results are doubtful; see the notes after them.", "structure": {"origin_choice": 2, "cell": {"a": 4.229, "c": 10.743}, "sites": [["Pb", "4a", 0, 0.75, 0.125], ["O", "8e", 0, 0.25, 0.0771]], "relaxed_in": "r²SCAN", "starting_structure": "a calculated one from the Open Quantum Materials Database"}, "values": {"conductivity_W_per_m_K": 4.6, "conductivity_by_axis_W_per_m_K": {"a": 5.5, "b": 5.5, "c": 2.7}, "isotopically_pure_conductivity_W_per_m_K": 4.6, "conductivity_in_100_nm_grains_W_per_m_K": 3.9, "conductivity_by_axis_within_one_100_nm_grain_W_per_m_K": {"a": 4.7, "b": 4.7, "c": 2.2}, "frequency_below_which_heat_is_carried_in_100_nm_grains_cm-1": {"50%": 72, "90%": 390}, "percent_of_heat_by_the_lowest_three_branches_in_100_nm_grains": 61, "lattice_thermal_diffusivity_mm2_per_s": 2.2, "isochoric_heat_capacity_MJ_per_m3_K": 2.12, "heat_carriers": {"median_free_path_nm": 13, "median_speed_km_per_s": 2.1, "median_lifetime_ps": 5.5, "percent_of_heat_capacity_that_carries_half_the_heat": 4.8}, "heat_carriers_along_the_best_direction": {"median_speed_km_per_s": 1.7, "median_lifetime_ps": 5.2, "percent_of_heat_capacity_that_carries_half_the_heat": 3.2}, "heat_carriers_along_the_worst_direction": {"median_speed_km_per_s": 1.6, "median_lifetime_ps": 6.8, "percent_of_heat_capacity_that_carries_half_the_heat": 1.4}, "frequency_below_which_heat_is_carried_cm-1": {"50%": 60, "90%": 373}, "percent_of_heat_by_frequency_cm-1": {"0 to 50": 39, "50 to 100": 28, "100 to 150": 15, "150 to 200": 5, "200 to 250": 2, "250 to 300": 0, "300 to 350": 0, "350 to 400": 5, "400 to 450": 5, "over 450": 2}, "percent_of_heat_by_branch": {"1": 24, "2": 25, "3": 18, "4": 5, "5": 5, "6": 3, "7 to 18": 20}, "modes_that_carry_the_most_heat": [{"branch": 3, "at": "q = (0, 0, 1/5)", "equivalent_wavevectors": 2, "frequency_cm-1": 25, "speed_km_per_s": 4.0, "lifetime_ps": 47, "percent_of_heat": 1.5}, {"branch": 2, "at": "q = (1/15, 0, 0)", "equivalent_wavevectors": 4, "frequency_cm-1": 9, "speed_km_per_s": 1.8, "lifetime_ps": 140, "percent_of_heat": 1.4}, {"branch": 3, "at": "q = (1/15, 0, 1/5)", "equivalent_wavevectors": 8, "frequency_cm-1": 32, "speed_km_per_s": 3.9, "lifetime_ps": 12, "percent_of_heat": 1.1}, {"branch": 2, "at": "q = (2/15, 1/15, 1/5)", "equivalent_wavevectors": 16, "frequency_cm-1": 30, "speed_km_per_s": 2.7, "lifetime_ps": 17, "percent_of_heat": 1.1}, {"branch": 1, "at": "q = (1/15, 1/15, 0)", "equivalent_wavevectors": 4, "frequency_cm-1": 12, "speed_km_per_s": 1.8, "lifetime_ps": 110, "percent_of_heat": 0.9}, {"branch": 2, "at": "q = (1/15, 0, 1/5)", "equivalent_wavevectors": 8, "frequency_cm-1": 16, "speed_km_per_s": 2.2, "lifetime_ps": 31, "percent_of_heat": 0.9}, {"branch": 3, "at": "q = (1/15, 0, 2/5)", "equivalent_wavevectors": 8, "frequency_cm-1": 53, "speed_km_per_s": 3.8, "lifetime_ps": 13, "percent_of_heat": 0.9}, {"branch": 1, "at": "q = (1/15, 0, 0)", "equivalent_wavevectors": 4, "frequency_cm-1": 8, "speed_km_per_s": 1.6, "lifetime_ps": 100, "percent_of_heat": 0.8}], "heat_capacity_weighted_anharmonic_linewidth_percent_of_frequency": 3.6, "cubic_forces_at_classical_thermal_displacements_percent_of_harmonic": 16, "four_phonon_percent_of_heat_carrying_phonons_scattering": 19, "tunnelling_percent_of_conductivity": 7}, "ground_state": {"method": "r²SCAN", "program": "dft", "energy_above_hull_meV_per_atom": 76, "magnetic_order": "none"}, "notes_on_the_results": {"notes": ["The conductivity would be 29% higher without four-phonon scattering, and 3% lower in the relaxation-time approximation.", "Our own correction for the longest sound waves, which phono3py's mesh samples poorly, gives 4% of the conductivity.", "The grains' walls are taken to scatter every phonon. The conductivity in grains includes 0.30 W/(m K) of tunnelling, which was calculated again with the walls' scattering added to the modes' widths. The values by axis within one grain include tunnelling.", "Tunnelling isn't calculated again for the mean values without four-phonon scattering and with one isotope of each element, but is held at 0.30 W/(m K).", "By the fitted force constants, the lowest optical mode at Γ is 91 cm⁻¹, moving the atoms mostly perpendicular to c, with 87% of its kinetic energy on Pb and 13% on O; and the lowest mode of the waves that double the cell, at the zone-boundary point q = (0, 0, 1), is 28 cm⁻¹, moving the atoms mostly perpendicular to c, with 88% of its kinetic energy on Pb and 12% on O. Under 40 cm⁻¹ the fit can be off by tens of cm⁻¹, and can hide a weak instability. A mode can be low because its atoms are heavy, so these shares needn't show which atom is held most loosely.", "A separate calculation of its harmonic spectrum, by frozen waves, found no imaginary mode at its own wavevectors.", "The remaining notes are on the crystal's structure and ground state.", "The crystal lies 76 meV per atom above another structure of this formula, a measured one (COD 9014175) in space group P4_2/mnm.", "In r²SCAN, a gap as narrow as this crystal's is often half the real one, or less."]}, "run_times": {"this_property": ["Drawing of randomly displaced supercells: 1 s on 4 vCPUs (AMD EPYC).", "r²SCAN single point, 86 runs: from 6 s (24 atoms, 36 k-points) to 36 s (30 atoms, 96 k-points) on 16 vCPUs, summing to 20 min.", "r²SCAN single point, 26 runs: from 16 s (18 atoms, 48 k-points) to 29 s (18 atoms, 54 k-points) on 4 vCPUs (Intel Xeon), summing to 10 min.", "phono3py and FourPhonon, phonon Boltzmann transport with three-phonon scattering and randomly sampled four-phonon processes, after a fit of force constants to given forces (6 atoms, 2,250 three-phonon q-points): 3.5 min on 16 vCPUs (AMD EPYC).", "Together these used 6.8 vCPU-hours."]}}